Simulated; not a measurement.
{"formula": "CsErZnSe3", "space_group": "Cmcm", "property": "point defect", "of": {"defect": "N on Se's site", "site": ["Se", "4c", 0, 0.946, 0.25]}, "method": {"name": "HSE06 supercell at one k-point, with the atoms held where r²SCAN+rVV10 left them after a search in PBEsol, and corrected for its size", "program": "VASP 6.6.1, with our DFT code for the band gap and the permittivities, and pydefect 0.10.1 for the correction", "known_error": "Only two deep acceptors' levels were checked, which were 0.06 and 0.13 eV deeper than measured; it binds localised holes less deeply than our study in r²SCAN, by up to 2 eV in the widest gaps."}, "notes": ["Charges from +1 to −1 were calculated, in a supercell of 48 atoms whose images lie 10.0 Å apart. There, at one mean-value k-point, away from Γ, VASP relaxed eleven defect structures with PBEsol, and then, with r²SCAN+rVV10, the best at each charge that the defect held. A relaxation stops, often at its first step in the second functional, once it is predicted to gain under 4 meV more in the first or 8 meV in the second, and that gain is counted. One that runs out of steps may have up to 50 meV left. The size correction (after Kumagai and Oba) uses a static permittivity of 6.7 to 12.3 by axis. Of two sites it is on the one that is lowest at a charge of −1, by 0.17 eV in PBEsol. Its other charges were started only there, and on another site its levels may differ.", "Only the nearest neighbours are listed, so longer bonds may be left out.", "The remaining notes are on the crystal's structure and ground state.", "Er is calculated as trivalent, with its 4f electrons held in the core, so their moment and levels are left out. Its PAW file is pslibrary's, regenerated with an added f projector that was set by agreement with VASP.", "The gap in r²SCAN+rVV10 is usually too narrow, but the 4f levels that are left out, above all Pr's and Tb's, can really lie inside a wide gap, and make the real one narrower still."], "caution": "Some of these results are doubtful; see the notes after them.", "structure": {"cell": {"a": 4.092, "b": 15.799, "c": 10.8}, "sites": [["Cs", "4c", 0, 0.2587, 0.25], ["Er", "4a", 0, 0, 0], ["Zn", "4c", 0, 0.5407, 0.25], ["Se", "4c", 0, 0.946, 0.25], ["Se", "8f", 0, 0.3817, 0.5564]], "relaxed_in": "r²SCAN+rVV10", "starting_structure": "a measured one from the Crystallography Open Database"}, "values": {"host_band_gap_eV": 3.05, "stable_charges": [0, -1], "further_charges_may_be_stable": true, "transition_levels": [{"charges": "0/-1", "above_valence_band_eV": 0.31, "below_conduction_band_eV": 2.74}]}, "ground_state": {"method": "r²SCAN+rVV10", "program": "our DFT code", "energy_above_hull_meV_per_atom": 0, "magnetic_order_without_4f_moments": "none"}, "notes_on_the_results": {"notes": ["VASP then ran HSE06 on two of the defect's structures and on the perfect cell, with the atoms held. Those are the states that were stable in r²SCAN or might become so, and the hybrid hasn't tested any other charge. The valence-band top is the perfect cell's highest level, moved by r²SCAN's step from its k-point to the true top, and the gap of 3.0 eV is HSE06's by our DFT code. The 4f electrons of Er are held in the core, so any band edge, level or trapping that they would bring is left out.", "As the Fermi level rises through the gap, the defect's charge goes from 0 to −1. (0/−1) lies 0.31 eV above the valence-band top and 2.74 eV below the conduction-band bottom. No positive state was found to be stable in the gap (but no starting structure put a second hole into the first one's distortion).", "Counting from the valence-band top, the study from r²SCAN+rVV10's energies, in the same gap, has (0/−1) at 0.43 eV. That study's energy at a charge of 0 isn't plain r²SCAN's, whose self-interaction tends to spread a carrier. The trapped hole's energy is taken from its orbital, as calculated in the same structure without that carrier.", "At a charge of −1, it has 2 Zn at 2.07 Å and 2 Er at 2.24 Å, where Se had 2 Zn at 2.54 Å and 2 Er at 2.83 Å, and lies 0.6 Å off the site. At a charge of 0, with one unpaired electron and 71% of the atoms' spin on one N, it has 2 Zn at 2.08 Å and 2 Er at 2.39 Å, where Se had 2 Zn at 2.54 Å and 2 Er at 2.83 Å, and lies 0.7 Å off the site.", "With self-interaction taken out, the study in r²SCAN traps a hole 0.43 eV from the valence-band top, at a charge of 0. Methods can differ by half an eV or more on such a carrier, even on one structure.", "HSE06 often makes so wide a gap too narrow, by a few tenths of an eV or, in the widest, by over 2 eV, so levels may lie further from one edge or both than is given, and one just inside the true gap may be missed."]}, "run_times": {"this_property": ["Our DFT code, r²SCAN single point, 2 runs (12 atoms): 16 s (48 k-points) and 25 s (120 k-points) on 4 vCPUs (Intel Xeon).", "Our DFT code, r²SCAN single point with band energies (12 atoms, 48 k-points, bands at 49 k-points): 9 s on 16 vCPUs (AMD EPYC).", "Our DFT code, r²SCAN single point with band energies (12 atoms, 48 k-points, bands at 8 k-points): 17 s on 4 vCPUs (Intel Xeon).", "Our DFT code, HSE06 single point with band energies (12 atoms, 48 k-points, bands at 1 k-point): 5.4 min on 16 vCPUs (Intel Xeon).", "Our DFT code, r²SCAN single point with band energies (12 atoms, 81 k-points, bands at 4 k-points): 59 s on 4 vCPUs (Intel Xeon).", "Our DFT code, r²SCAN DFPT Γ-point phonons, permittivity and Born charges with their ground state (12 atoms, 81 k-points, 768-point k-mesh for the field's response in a reduced basis): 32 min on 16 vCPUs (Intel Xeon).", "pydefect, finite-size charge corrections, 20 runs: 1 to 4 s each on 4 vCPUs (AMD EPYC), summing to 52 s.", "Its runs, timed or not, include those on the perfect crystal, and the semilocal search for the defect's structures."]}}